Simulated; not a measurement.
{"formula": "ZnMnGa4S8", "space_group": "P-4", "property": "relaxed structure and formation energy", "method": {"name": "r²SCAN", "program": "dft", "known_error": "On compounds other than oxides and halides in our tests, it missed measured formation enthalpies by 0.06 eV per atom and volumes by 1.6% on average. Its competing phases and elements may have used any of our builds. Put on one zero, their energies agreed within 0.13 meV per atom in nine of ten, but about one magnetic run in fifty ended in another state."}, "notes": ["A learned potential took the relaxation's first steps, and DFT finished it. No distortion of lower symmetry was looked for, except any that an order of spins or orbitals brings, so the crystal may be unstable against one.", "The hull is built from a list of measured and predicted phases of these elements, in the same method. Most of those were relaxed by a learned potential and then loosely by DFT, which in a few left the potential's cell as it was.", "In our tests the cohesive energies of 22 transition metals missed by 0.4 eV per atom on average, and a compound carries its elements' errors in proportion.", "A label such as Ga1 counts that element's sites, in the structure's order.", "Its gap is called direct or indirect in the zone of the magnetic cell, which is twice as large as the crystal's primitive cell and folds its bands.", "r²SCAN can choose the wrong magnetic order, or give one to a crystal that really has none."], "caution": "Some of these results are doubtful; see the notes after them.", "values": {"formation_energy_eV_per_atom": -0.904, "energy_above_hull_meV_per_atom": 1, "cohesive_energy_eV_per_atom": 3.74, "band_gap_eV": 2.54, "gap_is_direct": true, "least_direct_gap_eV": 2.54, "density_g_per_cm3": 3.64, "volume_Å3_per_atom": 21.39, "magnetic_order": "antiferromagnetic", "kind_of_order_is_decided_in_this_method": true, "net_moment_μB_per_formula_unit": 0.0, "dimensions_of_bonding": 3, "is_polar": false, "nearest_neighbours_Å": {"Ga–S": 2.28, "Zn–S": 2.35, "Mn–S": 2.4}, "neighbours": {"Zn": "4 S at 2.35 Å [ZnS₄ tetrahedron]", "Mn": "4 S at 2.40 Å [MnS₄ tetrahedron]", "Ga1, Ga2 and Ga3": "4 S at 2.28 to 2.29 Å [GaS₄ tetrahedron, angles 106 to 115°]", "S1": "2 Ga at 2.28 and 2.29 Å and 1 Mn at 2.40 Å", "S2": "2 Ga at 2.28 and 2.29 Å and 1 Zn at 2.35 Å"}, "shortest_distances_of_other_pairs_Å": {"Zn–Ga": 3.72, "Ga–Ga": 3.72, "Mn–Ga": 3.75}, "lowest_mixture_of_other_formulas": [{"formula": "MnGa2S4", "space_group": "I-4", "share_of_atoms": 0.5, "formation_energy_eV_per_atom": -0.919, "structure_is_from": "the Materials Project"}, {"formula": "ZnGa2S4", "space_group": "I-4", "share_of_atoms": 0.5, "formation_energy_eV_per_atom": -0.891, "structure_is_from": "the Materials Project"}], "energy_above_that_mixture_meV_per_atom": 1}, "structure": {"cell": {"a": 5.377, "c": 10.355}, "sites": [["Zn", "1a", 0, 0, 0], ["Mn", "1d", 0.5, 0.5, 0.5], ["Ga", "1b", 0, 0, 0.5], ["Ga", "1c", 0.5, 0.5, 0], ["Ga", "2g", 0, 0.5, 0.2478], ["S", "4h", 0.2385, 0.2426, 0.6324], ["S", "4h", 0.2523, 0.7421, 0.8712]], "relaxed_in": "r²SCAN", "before_relaxation": {"source": "a calculated one, made by putting other elements into a structure from the Materials Project or the Crystallography Open Database and relaxing it with the learned potential PET-OMat", "space_group": "P-4", "cell": {"a": 5.41, "c": 10.452}, "sites": [["Zn", "1a", 0, 0, 0], ["Mn", "1d", 0.5, 0.5, 0.5], ["Ga", "1b", 0, 0, 0.5], ["Ga", "1c", 0.5, 0.5, 0], ["Ga", "2g", 0, 0.5, 0.2485], ["S", "4h", 0.2397, 0.2462, 0.6317], ["S", "4h", 0.2505, 0.7412, 0.8705]]}}, "notes_on_the_results": {"notes": ["Through its 4 S, Zn shares corners with 8 Ga. Through its 4 S, Mn shares corners with 8 Ga. Through its 4 S, Ga1 shares corners with 4 Mn and 4 Ga (Ga–S–Ga 110°). Through its 4 S, Ga2 shares corners with 4 Zn and 4 Ga (Ga–S–Ga 109°). Through its 4 S, Ga3 shares corners with 2 Zn, 2 Mn and 4 Ga (Ga–S–Ga 109 to 110°).", "The formation energy is relative to hcp Zn, antiferromagnetic δ-Mn (lower in r²SCAN than its usual form), α-Ga and orthorhombic S₈.", "Another structure of this formula, one built by analogy with a form of ZnMnGa₄Se₈, in space group C2, is level with the crystal, and has nearly the same volume.", "Without a U, the gap in r²SCAN of a compound with moments on an open d shell can be several times too narrow."]}, "run_times": {"relaxation_and_ground_state": ["The learned potential PET-OMat, first guess at the structure, which DFT may not use (14 atoms): 13 s on 4 vCPUs (AMD EPYC).", "r²SCAN single point, 6 runs (spin-polarised): from 14 s (14 atoms, 36 k-points, light settings) to 25 s (28 atoms, 18 k-points, light settings) on 4 vCPUs (AMD EPYC), summing to 1.8 min.", "r²SCAN single point, 6 runs (spin-polarised): from 8 s (28 atoms, 3×3×3 k-mesh, light settings) to 31 s (28 atoms, 64 k-points) on 16 vCPUs (AMD EPYC), summing to 96 s.", "r²SCAN relaxation (14 atoms, 36 k-points, spin-polarised, 5 steps): 12 s on 16 vCPUs (AMD EPYC).", "r²SCAN single point with band energies, 2 runs (28 atoms, 64 k-points, spin-polarised): 52 s (bands at 27 k-points) and 72 s (bands at 50 k-points) on 16 vCPUs (AMD EPYC).", "Together these used 70 vCPU-minutes."]}}